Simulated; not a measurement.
{"formula": "MnPd5Ga", "space_group": "P4/mmm", "property": "altermagnetism and spin splitting", "method": {"name": "r²SCAN", "program": "dft", "known_error": "Its classing of a given order agreed with a second analysis for all 137 antiferromagnets in our tests, so it is as sure as the calculated order and structure."}, "notes": ["The remaining notes are on the crystal's structure and ground state.", "r²SCAN can give a metal moments that are too large, or that the real one lacks, and can choose the wrong order."], "structure": {"cell": {"a": 3.984, "c": 6.858}, "sites": [["Mn", "1a", 0, 0, 0], ["Pd", "1c", 0.5, 0.5, 0], ["Pd", "4i", 0, 0.5, 0.2794], ["Ga", "1d", 0.5, 0.5, 0.5]], "relaxed_in": "r²SCAN", "starting_structure": "a calculated one from the Alexandria database"}, "values": {"is_altermagnet": false, "largest_spin_moment_within_a_sphere_μB": 4.18}, "ground_state": {"method": "r²SCAN", "program": "dft", "energy_above_hull_meV_per_atom": 67, "magnetic_order": "antiferromagnetic"}, "notes_on_the_results": {"notes": ["In the calculated order, spins are parallel out to 5.63 Å, and opposed in all of the Mn–Mn pairs at 6.86 Å and in all at 7.93 Å. The real crystal's pattern can be another.", "It isn't an altermagnet, since a translation takes one spin's atoms to the other's, which makes the two spins' bands the same at every k-point. None of the orders that were searched is one."]}}